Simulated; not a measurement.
{"formula": "CoGa2Br6Cl2", "space_group": "C2/m", "property": "band gap", "method": {"name": "HSE06, without phonons or spin–orbit coupling", "program": "dft", "known_error": "In our tests on 44 magnetic insulators of 3d metals, HSE06 missed the measured gap, mostly an edge of absorption, by 0.7 eV on average, and was usually too wide."}, "notes": ["Whether the gap is direct is judged in the zone of the magnetic cell, which is twice as large as the crystal's primitive cell and folds its bands.", "Excitations within a partly filled d shell can absorb light far below this gap.", "The remaining notes are on the crystal's structure and ground state.", "r²SCAN+U+rVV10 can choose the wrong magnetic order, or give one to a crystal that really has none."], "structure": {"cell": {"a": 12.12, "b": 8.802, "c": 6.032, "beta": 96.12}, "sites": [["Co", "2a", 0, 0, 0], ["Ga", "4i", 0.1943, 0, 0.6343], ["Br", "4i", 0.3803, 0, 0.7411], ["Br", "8j", 0.0962, 0.2039, 0.7741], ["Cl", "4i", 0.1739, 0, 0.2637]], "relaxed_in": "r²SCAN+U+rVV10 (U = 2.3 eV on Co)", "starting_structure": "a calculated one from the Open Quantum Materials Database"}, "values": {"band_gap_eV": 3.75, "gap_type": "direct", "least_direct_gap_eV": 3.75, "sizes_of_the_largest_moments_within_atomic_spheres_μB": {"Co": 2.68}}, "ground_state": {"method": "r²SCAN+U+rVV10", "program": "dft", "energy_above_hull_meV_per_atom": 7, "band_gap_eV": 2.74, "magnetic_order": "antiferromagnetic"}, "run_times": {"this_property": ["HSE06 single point with band energies (22 atoms, 16 k-points, bands at 3 k-points, spin-polarised): 54 s on 32 vCPUs (Intel Xeon)."]}}